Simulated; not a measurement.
{"formula": "YICl", "space_group": "C2/m", "property": "one free layer's structure and bands, and the energy to peel it off the crystal", "method": {"name": "r²SCAN+rVV10, with HSE06 for the gap that is marked so", "program": "dft", "known_error": "Layers with moments or a Hubbard U are all but untested against measurement, and in our tests of r²SCAN+rVV10 on others its exfoliation energies lay within the wide scatter of measurements for three crystals and 35% under the one measurement for a fourth, the gaps of 11 monolayers were on average a fifth narrower than tunnelling spectra give on a substrate (which itself narrows them), and the ionisation energies of three dichalcogenides were within 0.15 eV of the usual values on a substrate, so that with the narrow gaps their affinities came out 0.4 to 0.6 eV too large, while wide-gap BN's ionisation energy was 1.5 eV too small. Those tests were all without HSE06."}, "notes": ["The gap is called direct or indirect in the zone of the layer's magnetic cell.", "X lies along the layer's a, and Y along its b.", "Here k is in the reciprocal vectors of the layer's cell.", "The layer's other figures leave out spin–orbit coupling.", "The free layer keeps the order of spins that it has within the crystal, and no other was tried.", "The shortest contact between the crystal's layers is I–Cl.", "The layer was relaxed with about 14 Å of vacuum between its images, keeping its symmetry, and wasn't tested for distortions or unstable vibrations. Its cell is converged to about 0.3% by its stress, with any steps made between relaxations in fixed cells.", "The space group and the ground state are the bulk crystal's, as are the sizes of the errors in the later notes, though their warnings about the method hold for the layer too.", "The remaining notes are on the crystal's structure and ground state.", "Without a U, the gap in r²SCAN+rVV10 of a compound with moments on an open d shell can be several times too narrow.", "r²SCAN+rVV10 can choose the wrong magnetic order, or give one to a crystal that really has none."], "caution": "Some of these results are doubtful; see the notes after them.", "structure": {"free_layer": {"layer_group_in_its_standard_setting": "p2_1/m11", "cell": {"a": 3.928, "b": 13.531, "gamma": 90.0}, "columns": ["element", "x", "y", "height_Å", "moment_within_its_sphere_μB"], "atoms": [["Y", 0.75, 0.358, -0.013, 0.35], ["Y", 0.75, 0.858, -0.013, -0.35], ["Y", 0.25, 0.142, 0.013, 0.35], ["Y", 0.25, 0.642, 0.013, -0.35], ["I", 0.25, 0.2971, -2.269, 0.03], ["I", 0.25, 0.7971, -2.269, -0.03], ["I", 0.75, 0.2029, 2.269, 0.03], ["I", 0.75, 0.7029, 2.269, -0.03], ["Cl", 0.75, 0.04, -1.364, 0.02], ["Cl", 0.75, 0.54, -1.364, -0.02], ["Cl", 0.25, 0.46, 1.364, 0.02], ["Cl", 0.25, 0.96, 1.364, -0.02]], "relaxed_in": "r²SCAN+rVV10"}, "bulk_crystal": {"cell": {"a": 14.792, "b": 3.928, "c": 6.766, "beta": 106.86}, "sites": [["Y", "4i", 0.249, 0, 0.2833], ["I", "4i", 0.4101, 0, 0.6954], ["Cl", "4i", 0.154, 0, 0.8591]], "relaxed_in": "r²SCAN+rVV10", "starting_structure": "a calculated one from the Alexandria database"}}, "values": {"exfoliation_energy_meV_per_Å2": 13.5, "exfoliation_energy_meV_per_atom": 60, "layer_band_gap_eV": 0.78, "layer_gap_is_direct": null, "layer_least_direct_gap_eV": 0.85, "layer_least_direct_gap_at": "Y", "layer_band_gap_hse06_eV": 1.11, "layer_band_gap_with_spin_orbit_eV": 0.78, "layer_ionisation_energy_eV": 4.27, "layer_electron_affinity_eV": 3.49, "layer_magnetic_order": "antiferromagnetic", "layer_thickness_between_outermost_nuclei_Å": 4.54, "layer_strain_when_freed_percent": 0.0, "layer_spacing_in_the_crystal_Å": 7.08, "shortest_contact_between_layers_Å": 3.97}, "ground_state": {"method": "r²SCAN+rVV10", "program": "dft", "energy_above_hull_meV_per_atom": 44, "magnetic_order": "antiferromagnetic"}, "notes_on_the_results": {"notes": ["The layer's gap comes out indirect, with its valence top at a point near k = (0.17, 0.05) and its conduction bottom at Y, but by under 0.1 eV, too little for the method to settle.", "In HSE06, by the DFT code, at the same positions and without spin–orbit coupling, the layer's gap is 1.11 eV. The crystal's gap in HSE06 is 1.03 eV.", "In the DFT code's r²SCAN+rVV10, the layer's gap is 0.78 eV with spin–orbit coupling and 0.78 eV without. The run with the coupling was started with the spins along the layer's normal.", "The cell given is the layer's magnetic one, with 2 times the area of its chemical cell.", "The remaining notes are on the crystal's structure and ground state.", "The crystal's relaxation began in space group P-1 with 6 atoms in the primitive cell, and ended within 0.03 Å of the higher symmetry of space group C2/m."]}, "run_times": {"this_property": ["r²SCAN+rVV10 single point, 8 runs (12 atoms, spin-polarised): from 14 s (24 k-points, cell with vacuum) to 29 s (144 k-points) on 16 vCPUs (Intel Xeon), summing to 2.5 min.", "r²SCAN+rVV10 relaxation in a fixed cell, 3 runs (12 atoms, 24 k-points, spin-polarised, cell with vacuum): from 16 s (5 steps) to 29 s (4 steps) on 16 vCPUs (Intel Xeon), summing to 65 s.", "r²SCAN+rVV10 single point with band energies, 7 runs (12 atoms, spin-polarised, cell with vacuum): from 19 s (16 k-points, bands at 14 k-points) to 60 s (24 k-points, bands at 60 k-points) on 16 vCPUs (Intel Xeon), summing to 5.2 min.", "HSE06 single point with band energies (12 atoms, 6 k-points, bands at 5 k-points, spin-polarised, cell with vacuum): 83 s on 32 vCPUs (Intel Xeon).", "HSE06 single point with band energies (12 atoms, 24 k-points, bands at 4 k-points, spin-polarised): 76 s on 16 vCPUs (Intel Xeon).", "r²SCAN+rVV10+SOC single point with band energies (12 atoms, 16 k-points, bands at 14 k-points, cell with vacuum): 41 s on 16 vCPUs (Intel Xeon).", "Together these used 3.6 vCPU-hours."]}}